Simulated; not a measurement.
{"formula": "LaPt3As", "space_group": "I4mm", "property": "electric field gradients and quadrupole couplings", "method": {"name": "r²SCAN", "program": "dft", "known_error": "In our tests on 74 crystals, 83 quadrupole couplings of various elements lay typically 10% from the measured ones, and within 25% four times in five, though small ones can be far off."}, "notes": ["The gradients are for atoms at rest. Vzz is the tensor's principal value of largest size. A coupling is the size of eQVzz/h, for the isotope's tabulated quadrupole moment Q (Stone, IAEA, INDC(NDS)-0833, 2021). A site's number counts its element's sites in the structure's order.", "Spin–orbit coupling is left out, which can move the gradients at and beside Pt. In our tests it moved some heavy elements' by next to nothing, and Bi's in Bi₂Se₃ by over half."], "caution": "Some of these results are doubtful; see the notes after them.", "structure": {"cell": {"a": 4.131, "c": 11.286}, "sites": [["La", "2a", 0, 0, 0], ["Pt", "2a", 0, 0, 0.4181], ["Pt", "4b", 0, 0.5, 0.2514], ["As", "2a", 0, 0, 0.6307]], "relaxed_in": "r²SCAN", "starting_structure": "a calculated one from the Alexandria database"}, "values": {"sites": {"La": {"Vzz_1e21_V_per_m2": 0.69, "asymmetry": 0.0, "isotope": "139La", "quadrupole_coupling_size_MHz": 3.42, "highest_NQR_line_MHz": 0.733}, "Pt1": {"Vzz_1e21_V_per_m2": null}, "Pt2": {"Vzz_1e21_V_per_m2": null}, "As": {"Vzz_1e21_V_per_m2": -1.49, "asymmetry": 0.0, "Vzz_axis": "along c (towards a neighbouring Pt)", "isotope": "75As", "quadrupole_coupling_size_MHz": 11.2, "highest_NQR_line_MHz": 5.6}}}, "ground_state": {"method": "r²SCAN", "program": "dft", "energy_above_hull_meV_per_atom": 70, "magnetic_order": "none"}, "notes_on_the_results": {"notes": ["In 10²¹ V/m², Vzz comes out as −17.1 (asymmetry 0.00) at Pt1 and +4.62 (asymmetry 0.23) at Pt2. That isn't given as a value, since it's what is left of large parts that cancel, on which our codes have disagreed.", "By Löwdin's projections, As's p orbital along the axis of Vzz holds 1.18 electrons, and the two across it 1.19 each on average. These counts move charge from anions to cations, so they compare only between sites with like neighbours, and to about 0.03 electron. In our tests an imbalance of under 0.2 electron followed the gradient poorly.", "At La, a coarser mesh of k-points may change the gradient by up to a quarter, or by 0.04 × 10²¹ V/m² where it is small."]}, "run_times": {"this_property": ["r²SCAN single point with electric field gradients, 2 runs (5 atoms): 41 s (1,944 k-points) and 66 s (4,000 k-points) on 4 vCPUs (Intel Xeon).", "r²SCAN single point (5 atoms, 864 k-points): 53 s on 4 vCPUs (Intel Xeon).", "Together these used 11 vCPU-minutes."]}}